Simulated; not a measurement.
{"formula": "Sr3Ni2Ga3", "space_group": "Cmcm", "property": "plasma frequency and Fermi velocity", "method": {"name": "r²SCAN", "program": "The DFT code and BoltzTraP2 26.3.1", "known_error": "In our tests on 28 metals, its plasma frequencies missed the measured ones by 13% in the median and were mostly too high, most of all in the magnets Fe and FeSn, at 1.7 and 2.6 times the measured."}, "notes": ["BoltzTraP2 interpolated the bands from 714 irreducible k-points. The sums over the Fermi surface are at 300 K, without spin–orbit coupling. The plasma frequency is Drude's, unscreened. All electrons are taken to have one mean free path λ, which isn't calculated. Correlations that make electrons heavier are left out."], "values": {"plasma_frequency_eV": 2.98, "rms_fermi_velocity_1e5_m_per_s": 4.04, "resistivity_times_mean_free_path_1e-16_ohm_m2": 23.7, "lowest_plasma_frequency_eV": 1.56, "highest_plasma_frequency_eV": 4.45, "resistivity_times_mean_free_path_along_best_axis_1e-16_ohm_m2": 10.7, "resistivity_times_mean_free_path_along_worst_axis_1e-16_ohm_m2": 77.0}, "structure": {"cell": {"a": 4.168, "b": 11.65, "c": 15.559}, "sites": [["Sr", "4c", 0, 0.1447, 0.25], ["Sr", "8f", 0, 0.4428, 0.1048], ["Ni", "8f", 0, 0.2646, 0.6085], ["Ga", "4c", 0, 0.8425, 0.25], ["Ga", "8f", 0, 0.1795, 0.0384]], "relaxed_in": "r²SCAN", "starting_structure": "a guess, made by putting other elements into a known structure and scaling its cell"}, "ground_state": {"method": "r²SCAN", "program": "dft", "energy_above_hull_meV_per_atom": 74, "magnetic_order": "none"}, "notes_on_the_results": {"notes": ["The plasma frequency is 4.45 eV along a, 2.11 along c and 1.56 along b, with a root mean square of 2.98. On their own k-mesh, these sums have 0.49 states per eV and atom at the Fermi level.", "The resistivity times λ is 10.7 × 10⁻¹⁶ Ω m² along a, 49.0 along c and 77.0 along b, with a harmonic mean of 23.7.", "The remaining notes are on the crystal's structure and ground state.", "Another structure of this formula, one from Alexandria in space group C2/m, lies 25 meV per atom below the crystal."]}, "run_times": {"this_property": ["r²SCAN single point with band energies, 7 runs (16 atoms, 180 k-points): from 34 s (bands at 114 k-points) to 2.0 min (bands at 320 k-points) on 16 vCPUs (Intel Xeon), summing to 8.3 min.", "BoltzTraP2, band interpolation and Boltzmann transport, 4 runs (16 atoms, 11 bands): from 2 s (50 irreducible k-points) to 5 s (714 irreducible k-points) on 4 vCPUs (Intel Xeon), summing to 12 s.", "Together these used 2.2 vCPU-hours."]}}